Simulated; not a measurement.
{"material": "amorphous Ge₄₀Se₆₀", "family": "infrared chalcogenide glasses", "design": {"base": "Se", "second": "Ge", "second_percent": 40, "third": null, "third_percent": 0, "fourth": null, "fourth_percent": 0}, "nominal_atomic_percent": {"Ge": 40.0, "Se": 60.0}, "method": "One cell of this glass, which learned potentials quenched from the melt and DFT then relaxed. One cell's values scatter about the glass's. The melts were cooled under a load, which was chosen to bring six trial glasses near their measured densities. So fast a quench leaves more disorder than a real glass has, and the composition may really crystallise or unmix. VASP then calculated the cells in r²SCAN+rVV10 at one k-point, without spin. A cell counts as relaxed if no force is over 0.15 eV/Å. A learned potential proposes how the ions follow a strain or a field, and directions in which it slides are pinned. That can leave one cell's modulus a fifth too high. The moduli are Voigt's averages, an upper bound. Neighbours are counted within 0.4 Å of the sum of their covalent radii but not across four-membered rings, and their means are over the atoms. The mean bond length averages each kind of bond's median. The formation energy is from the elements' crystals and molecules, whose runs had their own cutoff and k-meshes, with no correction. The electrons' responses are plain r²SCAN's. The spectrum is of independent electrons on a finer mesh, with the empty bands raised by HSE06's shift. Tauc's line is fitted where α is 100,000 to 400,000 per cm. The index is at 1550 nm, from that spectrum alone. The index leaves out the defects' absorption, below the Tauc gap or under 0.25 eV in r²SCAN. A nearly gapless cell's index can be a fifth from the others'.", "check_against_measurements": {"summary": "Against measurements on chalcogenide films and glasses, this method's mean error, and its root-mean-square error in a change, were: density 3% low and 4% (32 cases, and 1 with no value); Young's modulus 14% low and 20% (32 cases); index 7% high and 11% (18 cases); dielectric constant κ 4% high and 24% (8 cases, and 2 with no value); Tauc gap 22% low and 29% (27 cases). Over amorphous materials of all sorts, they were 1% high and 2% for 50 bond lengths, and 1% high and 13% for 53 coordination numbers. Between like materials the Tauc gap did no better than predicting no change. There were too few cases to judge dielectric constant κ. No formation energy or thermal conductivity was compared.", "properties": {"density": {"bar": "met", "least_change_taken_as_resolved": "10%"}, "Young's modulus": {"bar": "missed, with an error in a change of 20%, against a bar of 13% and 44% for predicting no change", "least_change_taken_as_resolved": "22%"}, "refractive index": {"bar": "missed, with an error in a change of 11%, against a bar of 3.5% and 22% for predicting no change", "least_change_taken_as_resolved": "13%"}, "mean bond length": {"bar": "missed, with an error in a change of 2.7% among films, against a bar of 2% and 22% for predicting no change", "least_change_taken_as_resolved": "4%"}, "mean coordination number": {"bar": "missed, with an error in a change of 13% (15% among films), against a bar of 10% and 69% for predicting no change", "least_change_taken_as_resolved": "17%"}}, "failed": {"Tauc gap, between like materials": "an error in a change of 29%, against a bar of 9% and 24% for predicting no change"}}, "atoms_in_the_cell": {"Ge": 40, "Se": 60}, "density_g_per_cm3": 4.362, "youngs_modulus_gpa": 21.37, "mean_coordination": 2.76, "mean_bond_length_angstrom": 2.407, "formation_energy_ev_per_atom": -0.183, "static_dielectric_constant": 11.453, "refractive_index": 2.762, "tauc_gap_ev": 1.47, "bulk_modulus_gpa": 15.808, "shear_modulus_gpa": 8.383, "electronic_dielectric_constant": 7.219, "hse06_gap_between_levels_at_gamma_ev": 1.398, "failures": [], "structure_from_the_learned_potential": {"cubic_cell_side_angstrom": 14.211, "positions_angstrom": {"Ge": [[0.665, 7.505, 11.324], [12.011, 13.945, 13.685], [8.034, 10.952, 3.127], [9.615, 13.901, 2.12], [10.376, 10.659, 9.059], [1.38, 14.027, 13.243], [12.175, 1.376, 7.627], [13.58, 5.983, 1.19], [10.316, 6.872, 2.369], [8.558, 13.278, 12.784], [12.999, 10.186, 6.101], [5.418, 2.84, 6.387], [12.239, 5.588, 7.677], [8.386, 5.135, 10.17], [5.814, 13.771, 1.133], [2.155, 14.173, 1.396], [6.861, 0.148, 4.405], [4.641, 11.141, 11.687], [9.31, 4.096, 6.829], [5.436, 11.516, 5.626], [4.779, 13.648, 11.604], [4.769, 5.424, 3.814], [9.731, 5.529, 13.689], [5.235, 4.25, 9.018], [12.485, 13.079, 5.243], [3.991, 8.499, 6.293], [6.965, 8.266, 4.464], [11.636, 7.223, 10.208], [4.221, 6.082, 10.468], [13.051, 0.161, 3.192], [2.164, 3.561, 2.264], [2.414, 10.879, 0.412], [0.832, 7.384, 7.661], [7.444, 12.501, 9.748], [11.199, 12.887, 10.086], [2.462, 5.197, 13.12], [6.185, 5.789, 13.147], [12.86, 3.455, 4.524], [11.788, 9.072, 14.129], [3.09, 7.563, 13.748]], "Se": [[11.146, 3.346, 8.521], [9.188, 6.224, 8.227], [13.651, 1.194, 12.913], [10.364, 4.799, 11.525], [11.656, 12.041, 12.278], [11.91, 11.022, 4.182], [9.168, 9.09, 4.164], [0.491, 5.084, 7.519], [4.492, 3.08, 4.24], [13.908, 8.618, 9.45], [6.324, 8.429, 6.733], [0.192, 4.986, 3.522], [1.061, 3.693, 14.176], [4.715, 11.05, 14.155], [2.139, 12.041, 2.429], [8.316, 11.213, 7.994], [11.307, 4.683, 1.039], [10.696, 14.159, 6.449], [6.12, 5.011, 6.914], [3.28, 7.154, 4.483], [6.499, 0.561, 13.023], [5.444, 7.875, 14.016], [13.981, 2.084, 6.211], [12.657, 12.77, 1.451], [7.054, 6.092, 3.569], [10.19, 9.165, 10.888], [12.97, 0.229, 9.563], [3.154, 10.638, 5.843], [5.797, 10.044, 3.28], [7.047, 6.826, 11.155], [5.621, 13.914, 9.319], [12.897, 7.168, 12.656], [7.21, 3.116, 9.958], [11.594, 2.025, 3.078], [2.523, 8.837, 11.798], [3.893, 2.451, 8.154], [9.488, 7.853, 0.018], [8.487, 12.624, 4.732], [10.045, 0.991, 14.05], [7.713, 4.445, 0.137], [7.49, 1.219, 2.362], [7.165, 11.088, 11.627], [1.868, 8.68, 1.219], [4.036, 1.309, 1.173], [0.144, 8.316, 5.562], [12.457, 8.13, 2.198], [8.724, 11.713, 1.009], [4.689, 13.532, 4.341], [14.08, 12.175, 6.782], [11.272, 5.101, 5.292], [4.54, 4.166, 12.413], [1.503, 5.286, 10.874], [1.023, 1.052, 3.192], [3.091, 7.794, 8.378], [9.166, 14.196, 10.272], [1.091, 11.697, 12.799], [3.86, 5.325, 1.658], [2.8, 0.846, 11.614], [11.273, 9.196, 7.41], [7.305, 1.368, 6.388]]}}, "structure_relaxed_by_dft": {"cubic_cell_side_angstrom": 14.277, "positions_angstrom": {"Ge": [[0.792, 7.284, 11.502], [12.076, 13.965, 13.809], [8.01, 11.017, 3.115], [9.615, 13.976, 2.101], [10.397, 10.742, 9.137], [1.373, 14.017, 13.307], [12.289, 1.368, 7.738], [13.528, 6.575, 0.728], [10.376, 6.876, 2.515], [8.537, 13.285, 12.847], [12.984, 10.245, 6.204], [5.467, 2.915, 6.296], [12.415, 5.6, 7.807], [8.596, 5.199, 10.343], [5.782, 13.705, 1.083], [2.145, 14.115, 1.397], [6.861, 0.146, 4.344], [4.636, 11.148, 11.555], [9.496, 3.995, 7.166], [5.398, 11.594, 5.656], [4.737, 13.666, 11.578], [4.593, 5.454, 3.756], [9.814, 5.585, 13.867], [5.462, 4.276, 9.011], [12.468, 13.18, 5.3], [3.983, 8.543, 6.286], [6.881, 8.294, 4.375], [11.807, 7.484, 10.527], [4.381, 6.042, 10.474], [13.107, 0.121, 3.222], [1.878, 3.529, 2.071], [2.418, 10.834, 0.26], [0.835, 7.474, 7.775], [7.466, 12.604, 9.751], [11.247, 12.924, 10.188], [2.599, 5.172, 12.956], [6.359, 5.761, 13.289], [12.967, 3.396, 4.584], [11.283, 9.424, 0.212], [3.211, 7.538, 13.609]], "Se": [[11.475, 3.365, 8.79], [9.307, 6.236, 8.354], [13.739, 1.182, 13.112], [10.536, 4.858, 11.732], [11.74, 12.062, 12.374], [11.815, 11.088, 4.32], [9.11, 9.092, 4.103], [0.566, 5.157, 7.509], [4.395, 3.105, 4.209], [14.142, 8.679, 9.623], [6.333, 8.496, 6.671], [0.172, 4.866, 3.534], [0.955, 3.911, 13.984], [4.711, 11.085, 14.033], [2.188, 11.941, 2.331], [8.375, 11.314, 8.009], [11.543, 4.883, 1.021], [10.711, 0.059, 6.546], [6.272, 5.044, 6.863], [3.229, 7.273, 4.443], [6.497, 0.444, 13.059], [5.508, 7.756, 14.246], [14.08, 2.008, 6.278], [12.688, 12.757, 1.508], [6.881, 6.118, 3.473], [10.115, 9.301, 10.983], [13.045, 0.145, 9.662], [3.125, 10.693, 5.877], [5.762, 10.121, 3.237], [7.31, 6.883, 11.401], [5.655, 14.033, 9.299], [12.716, 8.009, 12.98], [7.458, 3.163, 9.969], [11.682, 2.017, 3.081], [2.759, 8.769, 11.656], [4.036, 2.53, 8.154], [9.239, 7.815, 0.279], [8.459, 12.68, 4.757], [10.099, 0.947, 14.152], [7.86, 4.375, 0.215], [7.477, 1.17, 2.276], [7.161, 11.166, 11.625], [1.896, 8.622, 1.001], [4.03, 1.201, 1.198], [0.066, 8.378, 5.664], [12.386, 8.333, 2.284], [8.696, 11.741, 1.002], [4.673, 13.588, 4.345], [14.065, 12.255, 6.832], [11.392, 5.013, 5.499], [4.769, 4.17, 12.445], [2.011, 5.08, 10.604], [1.052, 0.908, 3.259], [3.145, 7.806, 8.364], [9.204, 14.238, 10.386], [1.039, 11.709, 12.784], [3.533, 5.372, 1.667], [2.769, 0.81, 11.665], [11.351, 9.216, 7.587], [7.367, 1.459, 6.24]]}}, "run_times": ["melt and quench on a learned NEP in LAMMPS, and an anneal on PET-MAD-S 1.6, 6 runs (100 atoms): 774 to 871 s each on 4 vCPUs (AMD EPYC, Intel Xeon).", "r²SCAN+rVV10 relaxation in VASP, 6 runs (100 atoms): 410 to 1,213 s each on 16 vCPUs (AMD EPYC, Intel Xeon).", "r²SCAN response to a field in VASP, 4 runs (100 atoms): 909 to 3,490 s each on 16 vCPUs (AMD EPYC, Intel Xeon).", "r²SCAN+rVV10 force constants in VASP, 4 runs (100 atoms): 427 to 742 s each on 16 vCPUs (AMD EPYC, Intel Xeon).", "r²SCAN+rVV10 elastic constants in VASP, 6 runs (100 atoms): 644 to 2,364 s each on 16 vCPUs (AMD EPYC, Intel Xeon).", "HSE06 levels in VASP, 4 runs (100 atoms): 181 to 262 s each on 16 vCPUs (AMD EPYC, Intel Xeon).", "r²SCAN optical spectrum in VASP, 4 runs (100 atoms): 479 to 641 s each on 16 vCPUs (AMD EPYC, Intel Xeon)."]}